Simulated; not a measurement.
{"formula": "Ge3AsTe4", "space_group": "Imm2", "property": "electric field gradients and quadrupole couplings", "method": {"name": "r²SCAN+rVV10", "program": "dft", "known_error": "In our tests on 74 crystals, 83 quadrupole couplings of various elements lay typically 10% from the measured ones, and within 25% four times in five, though small ones can be far off."}, "notes": ["The gradients are for atoms at rest. Vzz is the tensor's principal value of largest size. A coupling is the size of eQVzz/h, for the isotope's tabulated quadrupole moment Q (Stone, IAEA, INDC(NDS)-0833, 2021). A site's number counts its element's sites in the structure's order.", "Spin–orbit coupling is left out, which can move the gradients at and beside Te. In our tests it moved some heavy elements' by next to nothing, and Bi's in Bi₂Se₃ by over half."], "caution": "Some of these results are doubtful; see the notes after them.", "structure": {"cell": {"a": 5.93, "b": 11.799, "c": 5.961}, "sites": [["Ge", "2a", 0, 0, 0], ["Ge", "4d", 0, 0.2502, 0.499], ["As", "2b", 0, 0.5, 0.0174], ["Te", "2a", 0, 0, 0.5313], ["Te", "2b", 0, 0.5, 0.519], ["Te", "4d", 0, 0.2504, 0.0312]], "relaxed_in": "r²SCAN+rVV10", "starting_structure": "a calculated one from the Alexandria database"}, "values": {"sites": {"Ge1": {"Vzz_1e21_V_per_m2": 1.89, "asymmetry": 0.5, "isotope": "73Ge", "quadrupole_coupling_size_MHz": 8.96, "highest_NQR_line_MHz": 1.46}, "Ge2": {"Vzz_1e21_V_per_m2": -1.65, "asymmetry": 0.03, "isotope": "73Ge", "quadrupole_coupling_size_MHz": 7.82, "highest_NQR_line_MHz": 1.3}, "As": {"Vzz_1e21_V_per_m2": 6.49, "asymmetry": 0.03, "Vzz_axis": "along b (towards a neighbouring Te)", "isotope": "75As", "quadrupole_coupling_size_MHz": 48.8, "highest_NQR_line_MHz": 24.4}, "Te1": {"Vzz_1e21_V_per_m2": 14.1, "asymmetry": 0.01}, "Te2": {"Vzz_1e21_V_per_m2": 14.7, "asymmetry": 0.25}, "Te3": {"Vzz_1e21_V_per_m2": 7.93, "asymmetry": 0.37}}}, "ground_state": {"method": "r²SCAN+rVV10", "program": "dft", "energy_above_hull_meV_per_atom": 84, "magnetic_order": "none"}, "notes_on_the_results": {"notes": ["At As, a coarser mesh of k-points changes the gradient by 6%.", "By Löwdin's projections, As's p orbital along the axis of Vzz holds 1.02 electrons, and the two across it 1.10 each on average. These counts move charge from anions to cations, so they compare only between sites with like neighbours, and to about 0.03 electron. In our tests an imbalance of under 0.2 electron followed the gradient poorly.", "At Ge1, Ge2, Te1, Te2 and Te3, a coarser mesh of k-points may change the gradient by up to a quarter, or by 0.04 × 10²¹ V/m² where it is small."]}, "run_times": {"this_property": ["r²SCAN+rVV10 single point with electric field gradients, 2 runs (8 atoms): 17 s (972 k-points) and 38 s (2,000 k-points) on 16 vCPUs (AMD EPYC).", "r²SCAN+rVV10 single point (8 atoms, 432 k-points): 17 s on 16 vCPUs (AMD EPYC).", "Together these used 19 vCPU-minutes."]}}